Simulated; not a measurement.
{"material": "TiN(001) on MgSiN₂(100) (β-NaFeO₂ structure)", "family": "metal films on covalent crystals", "design": {"metal": "TiN(001)", "substrate": "MgSiN2(100)"}, "interface": "TiN(001) on MgSiN₂(100) (β-NaFeO₂ structure)", "metal_structure": "rock salt", "model": "A clean film on a clean face, at 0 K. It is strained to a common cell with at least six of its atoms to a layer, and never to a smaller one or a multiple of that, even where the two lattices match, so it usually meets the face at many different sites. The work of adhesion is the work to part them, or twice the metal's surface energy if that is less. The contact angle follows from it by the Young–Dupré equation.", "method": "r²SCAN+rVV10 with PAW at 450 eV, in the DFT code. The learned potential PET-MAD searched for the face's reconstruction and the film's placing, and DFT relaxed the lowest that it found, with the ceramic's lower half held and the film's outer layers rigid. There is no dipole correction. Each material's crystal and surface energy, and an insulator's band edges, were calculated once beforehand, and aren't among this design's timed runs.", "check_against_measurements": {"summary": "This method failed its check. The work of adhesion was compared with published wetting, mostly read at second hand. Nearly all is of liquid drops, whose works were divided by 0.78, the median ratio of the liquids' measured tensions to the calculated surface energies. On 27 pairs, changes were 0.65 J/m² off, where 0.45 was allowed and predicting none gives 0.61, and the values were 0.7 J/m² too high on average, perhaps because the measured faces were oxidised. Changes of metal on one crystal were 0.44 off, against 0.70, and changes of crystal 0.92, against 0.36. The angle was not scored, and the height and the barrier are unchecked. Only six of the listed crystals were compared, and no film of Sb, Bi or a compound.", "properties": {}}, "warnings": ["The film is perfectly ordered, and none of its elements is let gather at a face. Its contact angle is only formal."], "caution": "Some of these results are doubtful; see the notes after them.", "work_of_adhesion_J_per_m2": 1.55, "work_to_part_J_per_m2": 1.55, "work_to_part_before_sides_relax_J_per_m2": 3.44, "work_to_part_by_PET_MAD_J_per_m2": 0.92, "given_back_as_sides_relax_J_per_m2": {"film": 1.01, "ceramic": 0.87}, "contact_angle_degrees": 97, "metal_surface_energy_J_per_m2": 1.78, "ceramic_surface_energy_mean_of_both_faces_J_per_m2": 2.28, "first_layer_above_highest_ceramic_atom_angstrom": 2.14, "first_layer_to_nearest_ceramic_atom": {"N–N": {"least_angstrom": 2.59, "mean_angstrom": 2.87, "film_atoms": 15, "film_atoms_near_the_least": 10, "near_means_within_angstrom": 0.35}, "N–Mg": {"least_angstrom": 2.23, "mean_angstrom": 3.2, "film_atoms": 15, "film_atoms_near_the_least": 3, "near_means_within_angstrom": 0.35}, "N–Si": {"least_angstrom": 1.79, "mean_angstrom": 3.16, "film_atoms": 15, "film_atoms_near_the_least": 2, "near_means_within_angstrom": 0.35}, "Ti–N": {"least_angstrom": 1.93, "mean_angstrom": 2.81, "film_atoms": 15, "film_atoms_near_the_least": 4, "near_means_within_angstrom": 0.35}, "Ti–Mg": {"least_angstrom": 2.82, "mean_angstrom": 3.25, "film_atoms": 15, "film_atoms_near_the_least": 8, "near_means_within_angstrom": 0.35}, "Ti–Si": {"least_angstrom": 2.6, "mean_angstrom": 3.16, "film_atoms": 15, "film_atoms_near_the_least": 4, "near_means_within_angstrom": 0.35}}, "in_the_top_angstrom_of_a_cell_of_the_bare_face": "3 N, 2 Mg and 2 Si", "area_angstrom2": 128.3, "film_principal_strains": [-0.0063, -0.0354], "angle_as_laid_between_film_shortest_in_plane_bond_and_face_shortest_repeat_degrees": 17.9, "k_mesh": [4, 2, 1], "electron_barrier_with_HSE06_edges_eV": 2.82, "ceramic_HSE06_gap_on_its_mesh_eV": 5.58, "barrier_range_over_the_middle_atoms_eV": 0.74, "barrier_definition": "The bulk's HSE06 conduction edge, lined up on the electrostatic potential at the slab's middle atoms, less the slab's r²SCAN+rVV10 Fermi level. The range is the span of those atoms' line-ups. That span is between single sites of a thin, relaxed slab, and isn't the mean's error. In 173 test designs the innermost atoms alone moved the mean by at most about 0.25 eV.", "bulk_HSE06_and_r2SCAN_edges_seconds_on_16_CPUs": 57, "crystals": ["MgSiN₂ is indexed in Pna21, with a = 5.263 Å, b = 6.444 Å, c = 4.979 Å, as DFT relaxed it. It started from the Materials Project's entry mp-3677, which PET-MAD relaxed first."], "structure_relaxed_by_PET_MAD": {"cell_angstrom": [[-6.444, 0.0, 0.0], [0.0, -19.915, 0.0], [0.0, 0.0, 28.684]], "elements": ["N", "N", "N", "N", "Mg", "Mg", "Mg", "Mg", "Si", "Si", "Si", "Si", "N", "N", "N", "N", "N", "N", "N", "N", "Si", "Si", "Si", "Si", "Mg", "Mg", "Mg", "Mg", "N", "N", "N", "N", "N", "N", "N", "N", "Mg", "Mg", "Mg", "Mg", "Si", "Si", "Si", "Si", "N", "N", "N", "N", "N", "N", "N", "N", "Si", "Si", "Si", "Si", "Mg", "Mg", "Mg", "Mg", "N", "N", "N", "N", "N", "N", "N", "N", "Mg", "Mg", "Mg", "Mg", "Si", "Si", "Si", "Si", "N", "N", "N", "N", "N", "N", "N", "N", "Si", "Si", "Si", "Si", "Mg", "Mg", "Mg", "Mg", "N", "N", "N", "N", "N", "N", "N", "N", "Mg", "Mg", "Mg", "Mg", "Si", "Si", "Si", "Si", "N", "N", "N", "N", "N", "N", "N", "N", "Si", "Si", "Si", "Si", "Mg", "Mg", "Mg", "Mg", "N", "N", "N", "N", "Ti", "Ti", "Ti", "Ti", "Ti", "Ti", "Ti", "Ti", "Ti", "Ti", "Ti", "Ti", "Ti", "Ti", "Ti", "N", "N", "N", "N", "N", "N", "N", "N", "N", "N", "N", "N", "N", "N", "N", "Ti", "Ti", "Ti", "Ti", "Ti", "Ti", "Ti", "Ti", "Ti", "Ti", "Ti", "Ti", "Ti", "Ti", "Ti", "N", "N", "N", "N", "N", "N", "N", "N", "N", "N", "N", "N", "N", "N", "N", "Ti", "Ti", "Ti", "Ti", "Ti", "Ti", "Ti", "Ti", "Ti", "Ti", "Ti", "Ti", "Ti", "Ti", "Ti", "N", "N", "N", "N", "N", "N", "N", "N", "N", "N", "N", "N", "N", "N", "N", "Ti", "Ti", "Ti", "Ti", "Ti", "Ti", "Ti", "Ti", "Ti", "Ti", "Ti", "Ti", "Ti", "Ti", "Ti", "N", "N", "N", "N", "N", "N", "N", "N", "N", "N", "N", "N", "N", "N", "N"], "positions_angstrom": [[-5.499, -10.423, 5.5], [-5.499, -5.445, 5.5], [-5.499, -0.466, 5.5], [-5.499, -15.402, 5.5], [-5.625, -12.433, 5.537], [-5.625, -7.455, 5.537], [-5.625, -2.476, 5.537], [-5.625, -17.412, 5.537], [-2.481, -12.335, 6.056], [-2.481, -7.356, 6.056], [-2.481, -2.378, 6.056], [-2.481, -17.314, 6.056], [-2.608, -10.718, 5.852], [-2.608, -5.739, 5.852], [-2.608, -0.76, 5.852], [-2.608, -15.696, 5.852], [-3.867, -13.222, 6.28], [-3.867, -8.244, 6.28], [-3.867, -3.265, 6.28], [-3.867, -18.201, 6.28], [-4.124, -14.981, 6.349], [-4.124, -10.002, 6.349], [-4.124, -5.024, 6.349], [-4.124, -0.045, 6.349], [-0.771, -10.016, 6.391], [-0.771, -5.037, 6.391], [-0.771, -0.059, 6.391], [-0.771, -14.995, 6.391], [-0.985, -12.912, 6.592], [-0.985, -7.933, 6.592], [-0.985, -2.954, 6.592], [-0.985, -17.89, 6.592], [-4.21, -10.381, 8.116], [-4.21, -5.403, 8.116], [-4.21, -0.424, 8.116], [-4.21, -15.36, 8.116], [-4.063, -12.498, 8.281], [-4.063, -7.519, 8.281], [-4.063, -2.541, 8.281], [-4.063, -17.477, 8.281], [-0.795, -12.431, 8.318], [-0.795, -7.452, 8.318], [-0.795, -2.474, 8.318], [-0.795, -17.41, 8.318], [-0.62, -10.713, 8.411], [-0.62, -5.734, 8.411], [-0.62, -0.756, 8.411], [-0.62, -15.692, 8.411], [-5.841, -13.209, 8.925], [-5.841, -8.23, 8.925], [-5.841, -3.252, 8.925], [-5.841, -18.188, 8.925], [-5.635, -14.935, 9.025], [-5.635, -9.957, 9.025], [-5.635, -4.978, 9.025], [-5.635, -19.914, 9.025], [-2.43, -10.017, 9.099], [-2.43, -5.038, 9.099], [-2.43, -0.06, 9.099], [-2.43, -14.996, 9.099], [-2.22, -12.893, 9.228], [-2.22, -7.914, 9.228], [-2.22, -2.935, 9.228], [-2.22, -17.871, 9.228], [-5.411, -10.394, 10.747], [-5.423, -5.443, 10.693], [-5.518, -0.42, 10.73], [-5.45, -15.369, 10.731], [-5.623, -12.505, 10.883], [-5.638, -7.56, 10.87], [-5.674, -2.512, 10.85], [-5.69, -17.479, 10.859], [-2.377, -12.44, 10.946], [-2.394, -7.476, 10.925], [-2.462, -2.467, 10.89], [-2.433, -17.428, 10.978], [-2.565, -10.717, 11.048], [-2.597, -5.744, 11.036], [-2.695, -0.748, 11.045], [-2.587, -15.699, 11.068], [-3.801, -13.196, 11.584], [-3.808, -8.224, 11.572], [-3.871, -3.229, 11.513], [-3.88, -18.2, 11.624], [-4.022, -14.919, 11.646], [-3.981, -9.955, 11.683], [-4.026, -4.956, 11.611], [-4.131, -19.939, 11.692], [-0.753, -10.05, 11.775], [-0.774, -5.005, 11.582], [-0.879, -0.044, 11.702], [-0.769, -15.012, 11.846], [-0.952, -12.858, 11.926], [-0.988, -7.959, 11.849], [-1.031, -2.926, 11.763], [-1.011, -17.846, 11.969], [-4.094, -10.397, 13.41], [-4.185, -5.296, 13.322], [-4.444, -0.569, 13.396], [-4.267, -15.377, 13.307], [-3.881, -12.512, 13.589], [-4.009, -7.383, 13.467], [-4.016, -2.705, 13.551], [-4.294, -17.466, 13.537], [-0.771, -12.447, 13.645], [-0.692, -7.409, 13.492], [-0.992, -2.562, 13.446], [-0.895, -17.475, 13.715], [-0.606, -10.683, 13.804], [-0.468, -5.711, 13.426], [-0.949, -0.802, 13.601], [-0.532, -15.758, 13.913], [-5.746, -13.095, 14.304], [-5.742, -8.236, 14.086], [-5.973, -3.194, 14.179], [-5.999, -18.395, 14.408], [-5.524, -14.835, 14.38], [-5.532, -9.917, 14.296], [-5.639, -4.935, 14.215], [-5.942, -20.131, 14.303], [-2.334, -9.602, 14.365], [-2.294, -5.243, 14.172], [-2.707, -19.797, 14.259], [-2.498, -15.269, 14.399], [-2.108, -13.136, 14.535], [-2.14, -7.492, 14.482], [-2.188, -3.218, 14.472], [-2.47, -17.711, 14.497], [-8.343, -7.038, 16.558], [-5.711, -5.571, 16.805], [-9.52, -4.173, 16.862], [-7.027, -9.594, 16.927], [-10.946, -8.234, 16.814], [-8.358, -13.42, 16.446], [-5.751, -12.295, 16.666], [-9.632, -10.916, 16.957], [-6.926, -16.148, 16.85], [-10.856, -14.911, 16.846], [-8.145, -20.219, 16.952], [-5.615, -18.745, 16.699], [-9.384, -17.573, 16.5], [-6.972, -22.936, 16.058], [-10.776, -21.51, 16.89], [-7.652, -4.932, 16.668], [-5.054, -3.519, 16.808], [-8.808, -22.148, 16.878], [-6.403, -7.577, 16.832], [-10.231, -6.275, 16.727], [-7.696, -11.544, 16.819], [-5.157, -10.228, 16.048], [-8.964, -8.998, 16.712], [-6.418, -14.167, 16.855], [-10.265, -12.878, 16.818], [-7.528, -18.184, 16.879], [-4.95, -16.885, 16.785], [-8.899, -15.501, 16.631], [-6.122, -20.745, 16.033], [-10.027, -19.548, 16.616], [-10.21, -6.249, 18.882], [-7.616, -4.904, 18.912], [-5.071, -3.572, 18.905], [-8.95, -8.898, 18.916], [-6.366, -7.552, 18.931], [-10.23, -12.899, 18.937], [-7.639, -11.575, 18.945], [-5.073, -10.232, 19.06], [-8.912, -15.528, 18.919], [-6.349, -14.185, 18.932], [-10.168, -19.498, 18.882], [-7.576, -18.187, 18.94], [-5.006, -16.877, 18.912], [-8.856, -22.179, 18.953], [-6.304, -20.855, 19.088], [-8.292, -6.91, 18.87], [-5.694, -5.567, 18.912], [-9.554, -4.249, 18.898], [-7.0, -9.567, 18.931], [-10.874, -8.238, 18.897], [-8.288, -13.544, 18.916], [-5.709, -12.206, 18.883], [-9.586, -10.9, 18.945], [-6.962, -16.189, 18.902], [-10.853, -14.878, 18.925], [-8.224, -20.18, 18.936], [-5.644, -18.864, 18.89], [-9.512, -17.527, 18.872], [-6.958, -22.832, 18.956], [-10.83, -21.496, 18.894], [-8.264, -6.904, 21.072], [-5.687, -5.576, 21.072], [-9.553, -4.248, 21.072], [-6.976, -9.559, 21.072], [-10.842, -8.231, 21.072], [-8.264, -13.542, 21.072], [-5.687, -12.214, 21.072], [-9.553, -10.886, 21.072], [-6.976, -16.197, 21.072], [-10.842, -14.869, 21.072], [-8.264, -20.18, 21.072], [-5.687, -18.852, 21.072], [-9.553, -17.525, 21.072], [-6.976, -22.835, 21.072], [-10.842, -21.508, 21.072], [-7.62, -4.912, 21.072], [-5.042, -3.584, 21.072], [-8.909, -22.172, 21.072], [-6.331, -7.567, 21.072], [-10.198, -6.24, 21.072], [-7.62, -11.55, 21.072], [-5.042, -10.223, 21.072], [-8.909, -8.895, 21.072], [-6.331, -14.206, 21.072], [-10.198, -12.878, 21.072], [-7.62, -18.188, 21.072], [-5.042, -16.861, 21.072], [-8.909, -15.533, 21.072], [-6.331, -20.844, 21.072], [-10.198, -19.516, 21.072], [-10.198, -6.24, 23.184], [-7.62, -4.912, 23.184], [-5.042, -3.584, 23.184], [-8.909, -8.895, 23.184], [-6.331, -7.567, 23.184], [-10.198, -12.878, 23.184], [-7.62, -11.55, 23.184], [-5.042, -10.223, 23.184], [-8.909, -15.533, 23.184], [-6.331, -14.206, 23.184], [-10.198, -19.516, 23.184], [-7.62, -18.188, 23.184], [-5.042, -16.861, 23.184], [-8.909, -22.172, 23.184], [-6.331, -20.844, 23.184], [-8.264, -6.904, 23.184], [-5.687, -5.576, 23.184], [-9.553, -4.248, 23.184], [-6.976, -9.559, 23.184], [-10.842, -8.231, 23.184], [-8.264, -13.542, 23.184], [-5.687, -12.214, 23.184], [-9.553, -10.886, 23.184], [-6.976, -16.197, 23.184], [-10.842, -14.869, 23.184], [-8.264, -20.18, 23.184], [-5.687, -18.852, 23.184], [-9.553, -17.525, 23.184], [-6.976, -22.835, 23.184], [-10.842, -21.508, 23.184]]}, "structure_relaxed_by_DFT": {"cell_angstrom": [[-6.444, 0.0, 0.0], [0.0, -19.915, 0.0], [0.0, 0.0, 28.684]], "elements": ["N", "N", "N", "N", "Mg", "Mg", "Mg", "Mg", "Si", "Si", "Si", "Si", "N", "N", "N", "N", "N", "N", "N", "N", "Si", "Si", "Si", "Si", "Mg", "Mg", "Mg", "Mg", "N", "N", "N", "N", "N", "N", "N", "N", "Mg", "Mg", "Mg", "Mg", "Si", "Si", "Si", "Si", "N", "N", "N", "N", "N", "N", "N", "N", "Si", "Si", "Si", "Si", "Mg", "Mg", "Mg", "Mg", "N", "N", "N", "N", "N", "N", "N", "N", "Mg", "Mg", "Mg", "Mg", "Si", "Si", "Si", "Si", "N", "N", "N", "N", "N", "N", "N", "N", "Si", "Si", "Si", "Si", "Mg", "Mg", "Mg", "Mg", "N", "N", "N", "N", "N", "N", "N", "N", "Mg", "Mg", "Mg", "Mg", "Si", "Si", "Si", "Si", "N", "N", "N", "N", "N", "N", "N", "N", "Si", "Si", "Si", "Si", "Mg", "Mg", "Mg", "Mg", "N", "N", "N", "N", "Ti", "Ti", "Ti", "Ti", "Ti", "Ti", "Ti", "Ti", "Ti", "Ti", "Ti", "Ti", "Ti", "Ti", "Ti", "N", "N", "N", "N", "N", "N", "N", "N", "N", "N", "N", "N", "N", "N", "N", "Ti", "Ti", "Ti", "Ti", "Ti", "Ti", "Ti", "Ti", "Ti", "Ti", "Ti", "Ti", "Ti", "Ti", "Ti", "N", "N", "N", "N", "N", "N", "N", "N", "N", "N", "N", "N", "N", "N", "N", "Ti", "Ti", "Ti", "Ti", "Ti", "Ti", "Ti", "Ti", "Ti", "Ti", "Ti", "Ti", "Ti", "Ti", "Ti", "N", "N", "N", "N", "N", "N", "N", "N", "N", "N", "N", "N", "N", "N", "N", "Ti", "Ti", "Ti", "Ti", "Ti", "Ti", "Ti", "Ti", "Ti", "Ti", "Ti", "Ti", "Ti", "Ti", "Ti", "N", "N", "N", "N", "N", "N", "N", "N", "N", "N", "N", "N", "N", "N", "N"], "positions_angstrom": [[-5.499, -10.423, 5.5], [-5.499, -5.445, 5.5], [-5.499, -0.466, 5.5], [-5.499, -15.402, 5.5], [-5.625, -12.433, 5.537], [-5.625, -7.455, 5.537], [-5.625, -2.476, 5.537], [-5.625, -17.412, 5.537], [-2.481, -12.335, 6.056], [-2.481, -7.356, 6.056], [-2.481, -2.378, 6.056], [-2.481, -17.314, 6.056], [-2.608, -10.718, 5.852], [-2.608, -5.739, 5.852], [-2.608, -0.76, 5.852], [-2.608, -15.696, 5.852], [-3.867, -13.222, 6.28], [-3.867, -8.244, 6.28], [-3.867, -3.265, 6.28], [-3.867, -18.201, 6.28], [-4.124, -14.981, 6.349], [-4.124, -10.002, 6.349], [-4.124, -5.024, 6.349], [-4.124, -0.045, 6.349], [-0.771, -10.016, 6.391], [-0.771, -5.037, 6.391], [-0.771, -0.059, 6.391], [-0.771, -14.995, 6.391], [-0.985, -12.912, 6.592], [-0.985, -7.933, 6.592], [-0.985, -2.954, 6.592], [-0.985, -17.89, 6.592], [-4.21, -10.381, 8.116], [-4.21, -5.403, 8.116], [-4.21, -0.424, 8.116], [-4.21, -15.36, 8.116], [-4.063, -12.498, 8.281], [-4.063, -7.519, 8.281], [-4.063, -2.541, 8.281], [-4.063, -17.477, 8.281], [-0.795, -12.431, 8.318], [-0.795, -7.452, 8.318], [-0.795, -2.474, 8.318], [-0.795, -17.41, 8.318], [-0.62, -10.713, 8.411], [-0.62, -5.734, 8.411], [-0.62, -0.756, 8.411], [-0.62, -15.692, 8.411], [-5.841, -13.209, 8.925], [-5.841, -8.23, 8.925], [-5.841, -3.252, 8.925], [-5.841, -18.188, 8.925], [-5.635, -14.935, 9.025], [-5.635, -9.957, 9.025], [-5.635, -4.978, 9.025], [-5.635, -19.914, 9.025], [-2.43, -10.017, 9.099], [-2.43, -5.038, 9.099], [-2.43, -0.06, 9.099], [-2.43, -14.996, 9.099], [-2.22, -12.893, 9.228], [-2.22, -7.914, 9.228], [-2.22, -2.935, 9.228], [-2.22, -17.871, 9.228], [-5.414, -10.403, 10.738], [-5.429, -5.445, 10.689], [-5.526, -0.427, 10.727], [-5.453, -15.373, 10.723], [-5.622, -12.508, 10.886], [-5.644, -7.556, 10.872], [-5.686, -2.512, 10.856], [-5.689, -17.477, 10.865], [-2.378, -12.442, 10.945], [-2.399, -7.476, 10.923], [-2.47, -2.468, 10.892], [-2.435, -17.428, 10.974], [-2.566, -10.716, 11.034], [-2.604, -5.743, 11.022], [-2.703, -0.749, 11.031], [-2.587, -15.698, 11.056], [-3.802, -13.198, 11.574], [-3.815, -8.224, 11.564], [-3.881, -3.231, 11.506], [-3.882, -18.204, 11.614], [-4.023, -14.923, 11.642], [-3.983, -9.959, 11.668], [-4.031, -4.96, 11.61], [-4.134, -19.942, 11.688], [-0.759, -10.054, 11.774], [-0.784, -4.997, 11.588], [-0.895, -0.045, 11.713], [-0.769, -15.012, 11.855], [-0.954, -12.865, 11.918], [-0.993, -7.968, 11.83], [-1.044, -2.928, 11.772], [-1.015, -17.853, 11.953], [-4.101, -10.418, 13.378], [-4.193, -5.306, 13.308], [-4.456, -0.587, 13.376], [-4.26, -15.393, 13.286], [-3.888, -12.531, 13.595], [-4.024, -7.384, 13.476], [-4.046, -2.727, 13.55], [-4.299, -17.462, 13.541], [-0.765, -12.457, 13.65], [-0.708, -7.41, 13.479], [-1.021, -2.572, 13.468], [-0.893, -17.479, 13.705], [-0.619, -10.69, 13.799], [-0.487, -5.717, 13.406], [-0.986, -0.807, 13.61], [-0.532, -15.766, 13.902], [-5.743, -13.114, 14.292], [-5.757, -8.251, 14.056], [-5.996, -3.202, 14.178], [-6.003, -18.407, 14.375], [-5.512, -14.858, 14.387], [-5.533, -9.93, 14.258], [-5.649, -4.957, 14.224], [-5.955, -20.14, 14.279], [-2.353, -9.607, 14.346], [-2.306, -5.276, 14.185], [-2.749, -19.797, 14.297], [-2.497, -15.286, 14.39], [-2.109, -13.148, 14.525], [-2.163, -7.51, 14.447], [-2.232, -3.238, 14.482], [-2.47, -17.707, 14.476], [-8.321, -7.067, 16.538], [-5.694, -5.578, 16.746], [-9.467, -4.145, 16.791], [-6.974, -9.607, 16.863], [-10.915, -8.264, 16.793], [-8.341, -13.424, 16.418], [-5.734, -12.287, 16.66], [-9.652, -10.92, 16.902], [-6.937, -16.139, 16.799], [-10.847, -14.93, 16.798], [-8.077, -20.244, 16.893], [-5.6, -18.744, 16.696], [-9.364, -17.593, 16.47], [-6.939, -22.956, 16.064], [-10.774, -21.494, 16.832], [-7.619, -4.933, 16.667], [-5.028, -3.529, 16.798], [-8.759, -22.146, 16.863], [-6.372, -7.586, 16.814], [-10.201, -6.277, 16.728], [-7.671, -11.556, 16.82], [-5.138, -10.246, 15.98], [-8.941, -9.013, 16.684], [-6.399, -14.175, 16.835], [-10.248, -12.887, 16.822], [-7.515, -18.188, 16.862], [-4.947, -16.881, 16.766], [-8.894, -15.501, 16.607], [-6.091, -20.758, 15.975], [-10.002, -19.556, 16.585], [-10.18, -6.247, 18.822], [-7.6, -4.919, 18.847], [-5.056, -3.58, 18.854], [-8.909, -8.892, 18.859], [-6.342, -7.557, 18.896], [-10.204, -12.91, 18.914], [-7.632, -11.59, 18.907], [-5.052, -10.238, 19.017], [-8.889, -15.535, 18.859], [-6.331, -14.182, 18.872], [-10.138, -19.497, 18.819], [-7.567, -18.179, 18.907], [-4.987, -16.885, 18.863], [-8.842, -22.19, 18.908], [-6.28, -20.846, 19.049], [-8.266, -6.907, 18.861], [-5.665, -5.576, 18.877], [-9.542, -4.249, 18.863], [-6.977, -9.578, 18.891], [-10.847, -8.239, 18.873], [-8.272, -13.551, 18.901], [-5.688, -12.208, 18.864], [-9.568, -10.895, 18.909], [-6.936, -16.192, 18.862], [-10.84, -14.882, 18.892], [-8.203, -20.185, 18.904], [-5.631, -18.864, 18.866], [-9.501, -17.526, 18.858], [-6.94, -22.835, 18.943], [-10.81, -21.499, 18.848], [-8.247, -6.907, 21.04], [-5.669, -5.579, 21.04], [-9.536, -4.251, 21.04], [-6.958, -9.562, 21.04], [-10.824, -8.234, 21.04], [-8.247, -13.545, 21.04], [-5.669, -12.217, 21.04], [-9.536, -10.89, 21.04], [-6.958, -16.2, 21.04], [-10.824, -14.872, 21.04], [-8.247, -20.183, 21.04], [-5.669, -18.855, 21.04], [-9.536, -17.528, 21.04], [-6.958, -22.838, 21.04], [-10.824, -21.511, 21.04], [-7.603, -4.915, 21.04], [-5.025, -3.588, 21.04], [-8.891, -22.175, 21.04], [-6.314, -7.57, 21.04], [-10.18, -6.243, 21.04], [-7.603, -11.553, 21.04], [-5.025, -10.226, 21.04], [-8.891, -8.898, 21.04], [-6.314, -14.209, 21.04], [-10.18, -12.881, 21.04], [-7.603, -18.192, 21.04], [-5.025, -16.864, 21.04], [-8.891, -15.536, 21.04], [-6.314, -20.847, 21.04], [-10.18, -19.519, 21.04], [-10.18, -6.243, 23.152], [-7.603, -4.915, 23.152], [-5.025, -3.588, 23.152], [-8.891, -8.898, 23.152], [-6.314, -7.57, 23.152], [-10.18, -12.881, 23.152], [-7.603, -11.553, 23.152], [-5.025, -10.226, 23.152], [-8.891, -15.536, 23.152], [-6.314, -14.209, 23.152], [-10.18, -19.519, 23.152], [-7.603, -18.192, 23.152], [-5.025, -16.864, 23.152], [-8.891, -22.175, 23.152], [-6.314, -20.847, 23.152], [-8.247, -6.907, 23.152], [-5.669, -5.579, 23.152], [-9.536, -4.251, 23.152], [-6.958, -9.562, 23.152], [-10.824, -8.234, 23.152], [-8.247, -13.545, 23.152], [-5.669, -12.217, 23.152], [-9.536, -10.89, 23.152], [-6.958, -16.2, 23.152], [-10.824, -14.872, 23.152], [-8.247, -20.183, 23.152], [-5.669, -18.855, 23.152], [-9.536, -17.528, 23.152], [-6.958, -22.838, 23.152], [-10.824, -21.511, 23.152]]}, "notes_on_the_results": {"warnings": ["The first layer has been pulled out of shape. For 1 of its 15 Ti and 2 of its 15 N, the nearest atom of the film's other layers is 2.88 to 3.08 Å away, against 2.11 Å as it was laid. Parting the film just behind that layer wasn't calculated."]}, "run_times": ["search of a film's placings with PET-MAD (248 atoms): 177 s on 16 vCPUs (Intel Xeon).", "r²SCAN+rVV10 relaxation of a slab, 5 runs (120 to 248 atoms): 116 to 2,119 s each on 16 vCPUs (AMD EPYC, Intel Xeon).", "r²SCAN+rVV10 levels of a slab (248 atoms): 175 s on 16 vCPUs (AMD EPYC)."]}